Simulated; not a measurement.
{"formula": "SrScPd2Al", "space_group": "I-4m2", "property": "electric field gradients and quadrupole couplings", "method": {"name": "r²SCAN", "program": "our DFT code", "known_error": "In our tests on 74 crystals, 83 quadrupole couplings of various elements lay typically 10% from the measured ones, and within 25% four times in five, though small ones can be far off."}, "notes": ["The gradients are for atoms at rest. Vzz is the tensor's principal value of largest size. A coupling is the size of eQVzz/h, for the isotope's tabulated quadrupole moment Q (Stone, IAEA, INDC(NDS)-0833, 2021).", "The gradient at Pd is what is left of large parts that cancel. In our repeats of gradients over 0.3 × 10²¹ V/m² that passed our other checks, our DFT code's and VASP's sizes differed by over a quarter at 3 of 36 sites of Pd and 12 of 55 of Pt."], "caution": "Some of these results are doubtful; see the notes after them.", "structure": {"cell": {"a": 4.293, "c": 11.804}, "sites": [["Sr", "2a", 0, 0, 0], ["Sc", "2c", 0, 0.5, 0.25], ["Pd", "4e", 0, 0, 0.3822], ["Al", "2d", 0, 0.5, 0.75]], "relaxed_in": "r²SCAN", "starting_structure": "a calculated one from the Alexandria database"}, "values": {"sites": {"Sr": {"Vzz_1e21_V_per_m2": 5.06, "asymmetry": 0.0, "isotope": "87Sr", "quadrupole_coupling_size_MHz": 37.3, "highest_NQR_line_MHz": 6.22}, "Sc": {"Vzz_1e21_V_per_m2": 3.4, "asymmetry": 0.0, "isotope": "45Sc", "quadrupole_coupling_size_MHz": 18.1, "highest_NQR_line_MHz": 3.88}, "Pd": {"Vzz_1e21_V_per_m2": 12.9, "asymmetry": 0.3, "isotope": "105Pd", "quadrupole_coupling_size_MHz": 206, "highest_NQR_line_MHz": 60.9}, "Al": {"Vzz_1e21_V_per_m2": 0.57, "asymmetry": 0.0, "Vzz_axis": "along c", "isotope": "27Al", "quadrupole_coupling_size_MHz": 2.02, "highest_NQR_line_MHz": 0.607}}}, "ground_state": {"method": "r²SCAN", "program": "our DFT code", "energy_above_hull_meV_per_atom": 67, "magnetic_order": "none"}, "notes_on_the_results": {"notes": ["By Löwdin's projections, Al's p orbital along the axis of Vzz holds 0.79 electrons, and the two across it 0.80 each on average. These counts move charge from anions to cations, so they compare only between sites with like neighbours, and to about 0.03 electron. In our tests an imbalance of under 0.2 electron followed the gradient poorly.", "At Sr, Sc and Pd, a coarser mesh of k-points may change the gradient by up to a quarter, or by 0.04 × 10²¹ V/m² where it is small."]}, "run_times": {"this_property": ["Our DFT code, r²SCAN single point with electric field gradients (5 atoms, 4,000 k-points): 15 s on 16 vCPUs (AMD EPYC).", "Our DFT code, r²SCAN single point with electric field gradients (5 atoms, 1,728 k-points): 26 s on 4 vCPUs (AMD EPYC).", "Our DFT code, r²SCAN single point (5 atoms, 864 k-points): 18 s on 4 vCPUs (AMD EPYC).", "Together these used 6.9 vCPU-minutes."]}}